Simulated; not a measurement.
{"formula": "Y2S3", "space_group": "P2_1/m", "property": "electronic permittivity and Born charges", "method": {"name": "HSE06 perturbation theory, with the ions held, on the structure from r²SCAN", "program": "dft", "known_error": "In our tests of HSE06 on 19 crystals without moments, the electronic permittivity was typically 2% from the measured one, and at worst 35% too low."}, "notes": ["Those differ slightly, which adds to the error of any difference between the runs, and can by itself fail a check.", "The indices and the reflectance, at normal incidence, hold well below the gap and above the vibrations, and the polarisability is by Clausius and Mossotti's relation. A single permittivity is a mean over directions, and the single index and the reflectance follow from the mean electronic permittivity. The principal indices are listed lowest first, and the birefringence is their spread.", "Tensors have x along a and y in the plane of a and b, and a Born tensor is that of the atom at its site's listed position, with a row for each direction of the field. An element's sites are numbered in the structure's order.", "The structure's stability wasn't tested in HSE06.", "The remaining notes are on the crystal's structure and ground state.", "A real form can lie above another if it is made at high pressure or temperature. DFT can also misrank two forms, as r²SCAN puts rutile above anatase, and hcp Co above bcc.", "The gap in r²SCAN is typically 20 to 30% too narrow, by our tests."], "caution": "Some of these results are doubtful; see the notes after them.", "structure": {"cell": {"a": 10.201, "b": 4.033, "c": 17.646, "beta": 98.63}, "sites": [["Y", "2e", 0.013, 0.25, 0.101], ["Y", "2e", 0.3112, 0.25, 0.4798], ["Y", "2e", 0.3126, 0.25, 0.7796], ["Y", "2e", 0.3757, 0.25, 0.0699], ["Y", "2e", 0.6702, 0.25, 0.7185], ["Y", "2e", 0.9513, 0.25, 0.3852], ["S", "2e", 0.1323, 0.25, 0.9687], ["S", "2e", 0.1816, 0.25, 0.3184], ["S", "2e", 0.2306, 0.25, 0.6273], ["S", "2e", 0.4484, 0.25, 0.9248], ["S", "2e", 0.4928, 0.25, 0.2319], ["S", "2e", 0.5491, 0.25, 0.5757], ["S", "2e", 0.7897, 0.25, 0.8687], ["S", "2e", 0.8619, 0.25, 0.2177], ["S", "2e", 0.8844, 0.25, 0.5327]], "relaxed_in": "r²SCAN", "starting_structure": "a measured one from the Crystallography Open Database"}, "values": {"electronic_permittivity": 5.66, "refractive_index": 2.38, "principal_refractive_indices": [2.37, 2.382, 2.383], "birefringence": 0.014, "reflectance_below_the_gap": 0.166, "electronic_polarisability_Å3_per_formula_unit": 17.4, "electronic_permittivity_tensor": [[5.66, 0, 0.03], [0, 5.68, 0], [0.03, 0, 5.64]], "born_charges_e": [{"site": "Y1", "mean": 3.87, "tensor": [[3.69, 0, -0.27], [0, 4.14, 0], [-0.14, 0, 3.78]]}, {"site": "Y2", "mean": 3.57, "tensor": [[3.94, 0, -0.03], [0, 3.58, 0], [-0.02, 0, 3.2]]}, {"site": "Y3", "mean": 3.92, "tensor": [[3.82, 0, 0.82], [0, 4.05, 0], [0.62, 0, 3.89]]}, {"site": "Y4", "mean": 3.64, "tensor": [[3.87, 0, -0.09], [0, 3.6, 0], [-0.04, 0, 3.44]]}, {"site": "Y5", "mean": 3.87, "tensor": [[3.09, 0, -0.2], [0, 4.21, 0], [-0.5, 0, 4.31]]}, {"site": "Y6", "mean": 3.63, "tensor": [[3.79, 0, 0.02], [0, 3.65, 0], [0.26, 0, 3.45]]}, {"site": "S1", "mean": -2.5, "tensor": [[-2.44, 0, -0.56], [0, -2.49, 0], [-0.45, 0, -2.56]]}, {"site": "S2", "mean": -2.51, "tensor": [[-2.66, 0, 0.56], [0, -2.56, 0], [0.55, 0, -2.32]]}, {"site": "S3", "mean": -2.43, "tensor": [[-2.09, 0, -0.15], [0, -2.23, 0], [-0.18, 0, -2.96]]}, {"site": "S4", "mean": -2.42, "tensor": [[-2.2, 0, 0.07], [0, -2.3, 0], [-0.05, 0, -2.77]]}, {"site": "S5", "mean": -2.63, "tensor": [[-2.7, 0, 0.2], [0, -3.19, 0], [0.28, 0, -2.01]]}, {"site": "S6", "mean": -2.39, "tensor": [[-2.46, 0, -0.56], [0, -2.12, 0], [-0.42, 0, -2.59]]}, {"site": "S7", "mean": -2.61, "tensor": [[-2.61, 0, -0.23], [0, -2.95, 0], [-0.28, 0, -2.26]]}, {"site": "S8", "mean": -2.55, "tensor": [[-2.58, 0, 0.49], [0, -2.45, 0], [0.52, 0, -2.6]]}, {"site": "S9", "mean": -2.47, "tensor": [[-2.46, 0, -0.07], [0, -2.95, 0], [-0.14, 0, -2.0]]}]}, "measured": ["Measured: refractive index 2.61 (at 589 nm).", "Measured: refractive index 2.61 (at 589 nm, only one index listed)."], "ground_state": {"method": "r²SCAN", "program": "dft", "energy_above_hull_meV_per_atom": 9, "magnetic_order": "none"}, "notes_on_the_results": {"notes": ["The field's k-mesh was a little too coarse. So HSE06's response is corrected by two thirds of the change that r²SCAN shows from that mesh to a converged one, since HSE06's electronic permittivity changed by about that share in our tests. Uncorrected, the mean electronic permittivity is 5.56.", "The remaining notes are on the crystal's structure and ground state.", "The crystal lies 9 meV per atom above another structure of this formula, one built by analogy with a form of Tm₂S₃, in space group Ia-3."]}, "run_times": {"this_property": ["HSE06 single point (30 atoms, 8 k-points): 31 s on 16 vCPUs (Intel Xeon).", "HSE06 DFPT permittivity and Born charges with their ground state (30 atoms, 8 k-points): 23 min on 32 vCPUs (Intel Xeon).", "r²SCAN DFPT permittivity and Born charges with their ground state (30 atoms, 8 k-points): 3.0 min on 16 vCPUs (Intel Xeon).", "r²SCAN DFPT permittivity and Born charges with their ground state (30 atoms, 24 k-points, further k-points of its own for the field's response): 72 s on 16 vCPUs (AMD EPYC).", "Together these used 14 vCPU-hours."]}}